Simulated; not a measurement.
{"formula": "CsAs2Se3", "space_group": "Pnma", "property": "point defect", "of": {"defect": "O on Se's site", "site": ["Se", "8d", 0.1151, 0.5117, 0.3372]}, "method": {"name": "r²SCAN+rVV10 supercell at one k-point, searched from several starting structures in PBEsol, corrected for its size, and set against HSE06's band edges", "program": "VASP 6.6.1, with our DFT code for the band edges and the permittivity, and pydefect 0.10.1 for the correction"}, "notes": ["Charges from +2 to −2 were calculated, in a supercell of 96 atoms whose images lie 14.9 Å apart. There, at one mean-value k-point, away from Γ, VASP relaxed 20 defect structures with PBEsol, and then, with r²SCAN+rVV10, the best at each charge that the defect held. A relaxation stops, often at its first step in the second functional, once it is predicted to gain under 4 meV more in the first or 8 meV in the second, and that gain is counted. One that runs out of steps may have up to 50 meV left. The size correction (after Kumagai and Oba) uses a static permittivity of 10.2 to 16.5 by axis. Of three sites it is on the one that is lowest at a charge of 0, by 0.16 and 0.41 eV in PBEsol. Its other charges were started only there, and on another site its levels may differ. Of the four sites that Se has, only three were calculated.", "An electron that might trap itself beside it wasn't sought. Only the nearest neighbours are listed, so longer bonds may be left out.", "The remaining notes are on the crystal's structure and ground state.", "The gap in r²SCAN+rVV10 is typically 20 to 30% too narrow, by our tests."], "caution": "Some of these results are doubtful; see the notes after them.", "structure": {"cell": {"a": 14.734, "b": 7.474, "c": 13.357}, "sites": [["Cs", "4c", 0.0808, 0.25, 0.0964], ["Cs", "4c", 0.4061, 0.25, 0.0886], ["As", "4c", 0.2896, 0.25, 0.434], ["As", "4c", 0.4852, 0.25, 0.7785], ["As", "8d", 0.2439, 0.5812, 0.2275], ["Se", "4c", 0.0945, 0.25, 0.5936], ["Se", "4c", 0.3918, 0.25, 0.57], ["Se", "8d", 0.1151, 0.5117, 0.3372], ["Se", "8d", 0.1396, 0.0085, 0.8545]], "relaxed_in": "r²SCAN+rVV10", "starting_structure": "a calculated one from the Materials Project"}, "values": {"stable_charges": null, "transition_levels": null, "formation_energy_with_fermi_level_at_valence_band_top_eV": null, "formation_energy_with_fermi_level_in_mid_gap_eV": null}, "ground_state": {"method": "r²SCAN+rVV10", "program": "our DFT code", "energy_above_hull_meV_per_atom": 0, "magnetic_order": "none"}, "notes_on_the_results": {"notes": ["The band edges are HSE06's, by our DFT code, 2.1 eV apart. Aligned by the mean electrostatic potential, HSE06's valence-band top lies 0.19 eV below r²SCAN+rVV10's, and its conduction-band bottom 0.23 eV above r²SCAN+rVV10's, whose gap is 1.67 eV with the supercell's settings. Unless it is said below, a deep level stays put while those edges move, so its depth changes by that edge's shift.", "The defect's levels aren't settled, since the search for a trapped hole found only one that has at most a quarter of its orbital on any one atom, and whose depth this method can't give.", "What follows is what came out all the same, and none of it is settled. As the Fermi level rises through the gap, the defect's charge goes from 0 to −2. (0/−2) isn't settled: at a charge of −1, its hole might trap itself in so polar a crystal, and no distortion that would trap it was calculated. Whatever that state's energy, the charges 0 and −2 cross 1.79 eV above the valence-band top and 0.29 eV below the conduction-band bottom. The charge of 0 may not be stable at all, since the state at a charge of −1 may lie lower.", "At a charge of 0, it has 2 As at 1.82 to 1.88 Å, where Se had 2 As at 2.45 Å, and lies 0.6 Å off the site, and one Se atom has moved 0.8 Å towards the defect's site. At a charge of −2, it has 2 As at 1.84 to 1.87 Å, where Se had 2 As at 2.45 Å, and lies 0.6 Å off the site, and one Se atom has moved 0.8 Å off its site.", "Formation energy, not settled: 0.44 eV with the Fermi level in mid-gap (0.44 eV at the valence-band top and −0.14 eV at the conduction-band bottom), under the conditions of growth that favour the defect most, with chemical potentials, counted from the elements at 0 K, of −2.17 eV for O and −0.32 eV for Se, in equilibrium with elemental As and solid Cs₃As₅O₉ from the Materials Project. Where the energy is below zero, the defect would form until it had moved the Fermi level.", "These further numbers aren't settled. At a charge of +1 the search for a trapped hole found one that is bound by 0.09 eV, but only 17% of it lies on its leading atom. The distortion that traps the hole costs 0.32 eV, so that its light would peak at 1.67 eV. With a calculated band mass of 0.88 free-electron masses, a hydrogen-like model would bind the hole at a charge of −1 by roughly 0.27 eV, though it doesn't hold for so tight an orbit."], "on_the_method": {"known_error": "This sort of defect wasn't checked systematically, but donors' levels deeper than 0.1 eV were 0.4 eV from measured ones on average, and anion vacancies' 0.6 eV; formation energies were 0.5 eV off for Schottky and Frenkel pairs, nearly all in halides, and a like calculation of neutral oxygen vacancies was 0.8 eV off."}}, "run_times": {"this_property": ["Our DFT code, r²SCAN single point, 2 runs (48 atoms): 22 s (12 k-points) and 33 s (45 k-points) on 16 vCPUs (AMD EPYC).", "Our DFT code, r²SCAN single point with band energies, 3 runs (48 atoms): from 36 s (16 k-points, bands at 4 k-points) to 1.9 min (12 k-points, bands at 57 k-points) on 16 vCPUs (AMD EPYC), summing to 4.0 min.", "Our DFT code, HSE06 single point with band energies (48 atoms, 4 k-points, bands at 3 k-points): 1.9 h on 32 vCPUs (AMD EPYC).", "Our DFT code, r²SCAN DFPT Γ-point phonons, permittivity and Born charges with their ground state (48 atoms, 12 k-points, further k-points of its own for the field's response): 8.6 min on 16 vCPUs (AMD EPYC).", "pydefect, finite-size charge corrections, 31 runs: 2 to 7 s each on 4 vCPUs (AMD EPYC), summing to 2.2 min.", "Its runs, timed or not, include those on the perfect crystal, and any on an element, but not those behind its hull of competing phases."]}}